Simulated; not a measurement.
{"formula": "KTlIn2I8", "space_group": "I-4m2", "property": "orbital make-up of the electronic states", "method": {"name": "r²SCAN+rVV10, with Löwdin's projections of the states", "program": "our DFT code", "known_error": "In our tests on 61 crystals, our DFT code and VASP agreed within 0.05 eV on a centre and 1 point on a share nine times in ten, but another choice of orbitals often changes a share by 10 to 60% of itself, and typically moves a centre by 0.1 eV, or by 0.3 for an early metal's d and 0.7 for a metal's p."}, "notes": ["Our DFT code projects the states on free atoms' orbitals, made orthogonal by Löwdin's method, and our own script averages over energy, so counts and shares are approximate.", "A shell's centre is the mean energy of the middle 80% of its filled states, over all its element's atoms, and its marks are the means around their 10% and 90% points. Its count includes its share of the bonds, so a formally empty shell has one too.", "Energies are from the valence-band top, and states are counted down to −17 eV. A shell may have gaps between its marks, so its centre is a mean and needn't be a level. Weight in a distant band can pull a mark far out, and the centre too.", "The shares of the highest filled and the lowest empty state are means over any states that are degenerate with them. Those within 0.3 eV can differ, since a flatter band nearby can outweigh that state.", "The rest of the states lies in shells that aren't named, such as most elements' outer s, or in no orbital, as between the atoms. Most metals' empty p shells aren't projected on, so their neighbours' counts and shares take in part of that weight.", "These states are calculated without spin–orbit coupling, which would split I 5p, In 5p and Tl 6p.", "The remaining notes are on the crystal's structure and ground state.", "Without spin–orbit coupling, the gap in r²SCAN+rVV10 of a halide of Tl or Pb is typically about 10% too narrow.", "With spin–orbit coupling a gap in r²SCAN+rVV10 is usually too narrow, so it needn't be nearer the real one than the gap without."], "structure": {"cell": {"a": 11.198, "c": 9.344}, "sites": [["K", "2a", 0, 0, 0], ["Tl", "2c", 0, 0.5, 0.25], ["In", "2b", 0, 0, 0.5], ["In", "2d", 0, 0.5, 0.75], ["I", "8i", 0.1919, 0, 0.6803], ["I", "8i", 0.3102, 0, 0.0674]], "relaxed_in": "r²SCAN+rVV10", "starting_structure": "a calculated one from the Alexandria database"}, "values": {"filled_shells": {"K 3p": {"electrons_per_atom": 6.0, "centre_eV": -12.78, "lower_mark_eV": -12.8, "upper_mark_eV": -12.7}, "Tl 6s": {"electrons_per_atom": 2.0, "centre_eV": -3.63, "lower_mark_eV": -4.9, "upper_mark_eV": -0.4}, "Tl 6p": {"electrons_per_atom": 0.9, "centre_eV": null, "lower_mark_eV": null, "upper_mark_eV": -0.7}, "In 5s": {"electrons_per_atom": 1.0, "centre_eV": -5.58, "lower_mark_eV": -11.7, "upper_mark_eV": -4.0}, "In 5p": {"electrons_per_atom": 1.6, "centre_eV": null, "lower_mark_eV": null, "upper_mark_eV": -1.3}, "I 5p": {"electrons_per_atom": 5.3, "centre_eV": -0.98, "lower_mark_eV": -2.9, "upper_mark_eV": -0.2}}, "shares_within_0.3_eV_of_the_valence_band_top_percent": {"I 5p": 96, "Tl 6s": 3, "the rest": 1}, "shares_within_0.3_eV_of_the_conduction_band_bottom_percent": {"In 5s": 39, "I 5p": 38, "Tl 6p": 11, "In 5p": 2, "the rest": 10}, "shares_of_the_highest_filled_state_percent": {"I 5p": 87, "Tl 6s": 12, "the rest": 1}, "shares_of_the_lowest_empty_state_percent": {"In 5s": 33, "I 5p": 32, "Tl 6p": 22, "In 5p": 3, "the rest": 10}}, "ground_state": {"method": "r²SCAN+rVV10", "program": "our DFT code", "energy_above_hull_meV_per_atom": 55, "magnetic_order": "none"}, "notes_on_the_results": {"notes": ["Part of Tl 6p lies far down, among the s bands, which pull its lower mark down to −11.4 eV, and can pull its centre too, which comes out at −3.28 eV, so neither is given as a value.", "Part of In 5p lies far down, among the s bands, which pull its lower mark down to −11.3 eV, and can pull its centre too, which comes out at −4.42 eV, so neither is given as a value.", "The highest energy at which K 3p holds most of the states is −12.73 eV, and the next band begins 0.80 eV above that."]}, "run_times": {"this_property": ["Our DFT code, r²SCAN+rVV10 single point with density of states (12 atoms, 4×4×4 k-mesh, 8×8×8 k-mesh for the density of states): 89 s on 16 vCPUs (Intel Xeon)."]}}